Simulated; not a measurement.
{"material": "amorphous Sn₆₉Al₃₁ oxide", "family": "amorphous oxide semiconductors", "design": {"base": "Sn", "second": "Al", "second_percent": 31, "third": null, "third_percent": 0, "fourth": null, "fourth_percent": 0}, "nominal_atomic_percent": {"Al": 10.9, "O": 64.85, "Sn": 24.25}, "method": "One cell of this glass, which learned potentials quenched from the melt and DFT then relaxed. One cell's values scatter about the glass's. Springs kept the hot anions from pairing. So fast a quench leaves more disorder than a real glass has, and the composition may really crystallise or unmix. VASP then calculated the cells in r²SCAN+rVV10 at one k-point, without spin. A cell counts as relaxed if no force is over 0.15 eV/Å. A learned potential proposes how the ions follow a strain or a field, and directions in which it slides are pinned. That can leave one cell's modulus a fifth too high. The moduli are Voigt's averages, an upper bound. Neighbours are counted within 1.32 times the cation's usual distance to its three nearest anions, and their means are over the cations. The mean bond length averages each kind of bond's median. The formation energy is from the elements' crystals and molecules, whose runs had their own cutoff and k-meshes, with no correction. The electrons' responses are plain r²SCAN's. The spectrum is of independent electrons on a finer mesh, with the empty bands raised by HSE06's shift. Tauc's line is fitted where α is 30,000 to 200,000 per cm, and no gap is given where it ends well below the cells' lowest transitions. The index is at 633 nm, from ε∞ in a finite field, with that spectrum's dispersion.", "check_against_measurements": {"summary": "Against measurements on dense films and bulk glasses of oxides and oxynitrides, this method's mean error, and its root-mean-square error in a change, were: density 1% low and 5% (45 cases); Young's modulus 18% low and 21% (29 cases); index 1% high and 3% (34 cases); dielectric constant κ 3% low and 37% (76 cases); Tauc gap 13% low and 23% (31 cases, and 1 with no value). Over amorphous materials of all sorts, they were 1% high and 2% for 50 bond lengths, and 1% high and 13% for 53 coordination numbers. No formation energy or thermal conductivity was compared.", "properties": {"density": {"bar": "met", "least_change_taken_as_resolved": "12%"}, "Young's modulus": {"bar": "missed, with an error in a change of 21% (23% among films), against a bar of 11% and 64% for predicting no change", "least_change_taken_as_resolved": "26%"}, "refractive index": {"bar": "missed, with an error in a change of 4.1% among films, against a bar of 3.5% and 19% for predicting no change", "least_change_taken_as_resolved": "7%"}, "dielectric constant κ": {"bar": "missed, with an error in a change of 37% (45% among films), against a bar of 15% and 90% for predicting no change", "least_change_taken_as_resolved": "57%"}, "mean bond length": {"bar": "missed, with an error in a change of 2.7% among films, against a bar of 2% and 22% for predicting no change", "least_change_taken_as_resolved": "4%"}, "mean coordination number": {"bar": "missed, with an error in a change of 13% (15% among films), against a bar of 10% and 69% for predicting no change", "least_change_taken_as_resolved": "17%"}}}, "atoms_in_the_cell": {"Al": 10, "O": 63, "Sn": 24}, "density_g_per_cm3": 5.967, "youngs_modulus_gpa": 174.741, "mean_coordination": 5.765, "mean_bond_length_angstrom": 2.016, "formation_energy_ev_per_atom": -2.143, "static_dielectric_constant": 13.218, "refractive_index": 1.978, "tauc_gap_ev": 2.816, "bulk_modulus_gpa": 134.947, "shear_modulus_gpa": 68.036, "electronic_dielectric_constant": 3.765, "hse06_gap_between_levels_at_gamma_ev": 2.315, "failures": [], "structure_from_the_learned_potential": {"cubic_cell_side_angstrom": 10.486, "positions_angstrom": {"Al": [[5.338, 2.662, 5.296], [2.248, 3.305, 0.493], [1.365, 0.365, 7.268], [7.87, 8.605, 2.797], [6.511, 0.922, 2.907], [8.733, 0.368, 4.783], [1.005, 0.802, 2.385], [9.308, 7.205, 10.395], [6.867, 6.629, 1.373], [7.162, 4.392, 9.422]], "O": [[2.242, 9.364, 8.33], [7.816, 6.94, 7.211], [3.296, 4.424, 9.809], [10.228, 7.411, 6.332], [7.966, 3.582, 0.424], [10.312, 6.453, 1.296], [0.545, 2.032, 6.901], [0.045, 8.54, 10.471], [7.582, 0.894, 8.55], [2.294, 6.744, 0.095], [3.729, 6.889, 2.327], [5.79, 5.094, 1.102], [9.195, 7.836, 3.748], [9.812, 4.068, 2.535], [5.444, 7.394, 0.263], [6.024, 2.113, 1.619], [1.787, 10.378, 5.595], [7.665, 2.486, 3.501], [2.598, 1.32, 8.217], [8.477, 4.029, 8.067], [3.102, 9.153, 0.854], [1.247, 6.931, 3.448], [10.068, 1.134, 3.576], [5.424, 8.609, 8.121], [10.173, 6.401, 8.917], [3.233, 6.469, 7.961], [0.874, 4.14, 10.14], [7.5, 9.898, 6.257], [3.434, 2.336, 5.319], [6.012, 2.99, 9.484], [6.297, 7.738, 2.806], [8.635, 1.901, 5.772], [5.861, 5.479, 8.542], [3.784, 8.986, 3.693], [9.382, 4.918, 5.046], [2.89, 4.313, 1.824], [5.007, 0.477, 9.295], [8.366, 0.545, 0.777], [8.325, 8.629, 9.115], [4.345, 9.946, 6.327], [9.912, 1.919, 9.557], [5.058, 3.558, 3.623], [7.781, 6.068, 10.123], [0.949, 9.461, 2.827], [7.72, 10.21, 3.497], [3.132, 4.967, 4.947], [5.896, 10.255, 1.562], [5.439, 1.052, 4.339], [3.341, 1.974, 0.054], [4.71, 7.065, 5.817], [9.829, 9.775, 5.554], [10.189, 10.305, 8.019], [3.459, 3.855, 7.436], [1.132, 3.37, 4.437], [0.988, 2.447, 1.547], [2.229, 7.839, 5.676], [7.692, 5.567, 2.628], [6.012, 4.157, 5.949], [1.052, 0.26, 0.517], [2.668, 1.263, 3.046], [8.143, 7.942, 1.177], [0.847, 4.836, 7.25], [5.393, 1.873, 6.985]], "Sn": [[8.94, 8.756, 7.124], [4.742, 5.322, 6.81], [4.764, 8.695, 1.92], [3.544, 8.303, 7.174], [1.604, 5.667, 8.987], [9.874, 3.249, 0.639], [6.677, 3.831, 2.384], [9.109, 2.075, 7.729], [2.81, 0.091, 9.939], [6.656, 7.316, 8.926], [5.99, 0.023, 7.398], [0.599, 8.552, 4.684], [9.76, 10.341, 10.041], [3.302, 6.884, 4.29], [9.423, 5.651, 7.048], [1.333, 7.953, 1.454], [9.585, 2.992, 4.222], [4.254, 2.477, 8.68], [9.636, 5.975, 3.152], [3.529, 0.266, 4.649], [1.878, 3.425, 6.282], [3.978, 5.742, 0.673], [6.628, 1.188, 10.442], [3.034, 3.316, 3.506]]}}, "structure_relaxed_by_dft": {"cubic_cell_side_angstrom": 10.472, "positions_angstrom": {"Al": [[5.339, 2.662, 5.29], [2.246, 3.293, 0.491], [1.357, 0.364, 7.256], [7.856, 8.577, 2.811], [6.501, 0.916, 2.9], [8.704, 0.362, 4.78], [1.005, 0.797, 2.378], [9.29, 7.195, 10.381], [6.863, 6.616, 1.364], [7.158, 4.385, 9.408]], "O": [[2.242, 9.366, 8.316], [7.797, 6.933, 7.195], [3.296, 4.398, 9.792], [10.221, 7.404, 6.333], [7.951, 3.58, 0.423], [10.295, 6.435, 1.291], [0.536, 2.03, 6.882], [0.043, 8.528, 10.457], [7.567, 0.892, 8.542], [2.293, 6.733, 0.089], [3.732, 6.869, 2.322], [5.779, 5.087, 1.109], [9.185, 7.82, 3.753], [9.796, 4.053, 2.534], [5.442, 7.384, 0.259], [6.01, 2.113, 1.617], [1.779, 10.359, 5.584], [7.659, 2.473, 3.494], [2.582, 1.34, 8.203], [8.469, 4.029, 8.061], [3.1, 9.134, 0.847], [1.246, 6.911, 3.44], [10.055, 1.122, 3.569], [5.409, 8.599, 8.113], [10.151, 6.394, 8.904], [3.23, 6.465, 7.958], [0.875, 4.134, 10.118], [7.483, 9.885, 6.249], [3.43, 2.331, 5.312], [6.003, 2.99, 9.477], [6.284, 7.718, 2.803], [8.614, 1.897, 5.766], [5.856, 5.467, 8.529], [3.775, 8.971, 3.686], [9.364, 4.907, 5.043], [2.884, 4.311, 1.817], [4.994, 0.464, 9.287], [8.35, 0.56, 0.78], [8.309, 8.617, 9.111], [4.33, 9.938, 6.318], [9.903, 1.919, 9.546], [5.045, 3.554, 3.615], [7.767, 6.061, 10.116], [0.95, 9.446, 2.822], [7.704, 10.187, 3.49], [3.13, 4.966, 4.935], [5.88, 10.242, 1.555], [5.436, 1.051, 4.335], [3.346, 1.966, 0.068], [4.715, 7.064, 5.795], [9.809, 9.764, 5.548], [10.174, 10.293, 8.014], [3.464, 3.862, 7.412], [1.131, 3.374, 4.43], [0.989, 2.442, 1.542], [2.221, 7.816, 5.672], [7.692, 5.561, 2.618], [6.03, 4.161, 5.921], [1.058, 0.251, 0.52], [2.665, 1.262, 3.037], [8.138, 7.935, 1.186], [0.845, 4.827, 7.23], [5.383, 1.881, 6.979]], "Sn": [[8.926, 8.749, 7.119], [4.753, 5.318, 6.785], [4.756, 8.678, 1.914], [3.535, 8.292, 7.163], [1.597, 5.663, 8.964], [9.862, 3.25, 0.637], [6.667, 3.829, 2.392], [9.092, 2.073, 7.722], [2.818, 0.093, 9.924], [6.643, 7.309, 8.913], [5.971, 0.028, 7.386], [0.603, 8.549, 4.681], [9.745, 10.329, 10.038], [3.299, 6.873, 4.28], [9.406, 5.647, 7.027], [1.331, 7.939, 1.447], [9.578, 2.978, 4.22], [4.242, 2.494, 8.674], [9.638, 5.958, 3.155], [3.523, 0.27, 4.64], [1.881, 3.412, 6.277], [3.972, 5.728, 0.662], [6.609, 1.19, 10.427], [3.024, 3.315, 3.501]]}}, "run_times": ["melt and quench on the learned potential PET-MAD-S 1.6 (with VASP's single points, to correct its pressure), 6 runs (97 to 102 atoms): 2,251 to 4,999 s each on 16 vCPUs (AMD EPYC).", "r²SCAN+rVV10 relaxation in VASP, 6 runs (97 to 102 atoms): 300 to 954 s each on 16 vCPUs (AMD EPYC, Intel Xeon).", "r²SCAN response to a field in VASP, 4 runs (97 to 102 atoms): 1,038 to 2,095 s each on 16 vCPUs (AMD EPYC, Intel Xeon).", "r²SCAN+rVV10 force constants in VASP, 4 runs (97 to 102 atoms): 511 to 696 s each on 16 vCPUs (AMD EPYC, Intel Xeon).", "r²SCAN+rVV10 elastic constants in VASP, 6 runs (97 to 102 atoms): 827 to 1,755 s each on 16 vCPUs (AMD EPYC, Intel Xeon).", "HSE06 levels in VASP, 4 runs (97 to 102 atoms): 192 to 371 s each on 16 vCPUs (AMD EPYC, Intel Xeon).", "r²SCAN optical spectrum in VASP, 4 runs (97 to 102 atoms): 1,087 to 1,959 s each on 16 vCPUs (AMD EPYC)."]}